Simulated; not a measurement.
{"property": "binding of a point defect to a dislocation", "host": "AlN", "host_structure": "wurtzite", "dislocation": "threading edge (a-type) dislocation", "burgers_vector": "1/3⟨11-20⟩, 3.11 Å long", "line": "[0001]", "glide_plane": "{1-100}", "form": "4 ring (rings as seen along the line)", "defect": "In in place of Al", "series": ["Substitutes for Al, and its vacancy, at the threading edge (a-type) dislocation (4 ring) in AlN, by defect", "In in place of Al at the dislocations of AlN, by dislocation"], "definition": "The defect's energy in the perfect crystal less that at its best place found at the core, each over the same cell without it, so that a positive value means attraction. The defect is defined by the atoms added and removed, and may take any shape. The main value has the Fermi level at the middle of each method's own gap, and on each side the charge that HSE06 makes stable there, among those found. The cores' own bands keep their filling.", "cell": "A periodic cell of 680 atoms, 10.0 Å long along the line, has two straight dislocations of opposite sign. Each lies 18 Å from the nearest other, and the cell was strained to cancel its mean stress, except along the line. One dislocation takes the defect.", "method": "Plane-wave PAW DFT in our DFT code, at 0 K, with no vibrations or spin–orbit coupling. Every run has a cutoff of 330 eV (the middle of its fade, and below the program's default for many elements) and Gaussian smearing of 0.01 eV. r²SCAN relaxed the structures, at its own lattice. The values in HSE06 and a dielectric-dependent r²SCAN hybrid (23.6% exact exchange, which is 1/ε∞ in r²SCAN) are single points on those. Each supercell's energy follows our DFT code's search for lower electronic states, magnetic ones included. The reference is a perfect supercell of 672 atoms with the same length along the line. Forces are under 0.02 eV/Å, at the k-point (¼, ¼, ¼). Charged cells have Kumagai and Oba's correction, with r²SCAN's static permittivity (a mean of 8.2), and the two cells are aligned by the potential at the atoms farthest from the cores. A charge counts only where our own test finds its carriers bound to the defect, and not spread through the cell or along a core. A carrier that only a hybrid's own relaxation would trap is missed.", "search": "At the core the learned potential PET-MAD made 63 relaxations, from unlike sites and from random leaps. At each charge of the main search another learned potential relaxed 42 starts. DFT relaxed 16 structures: the lowest of those and some sites picked for their strain or bonding, and at other charges its own lowest and some with a bond opened. The perfect crystal was searched likewise, with 3 in DFT.", "known_errors": "This kind of calculation missed its small check against measurements. In Si, r²SCAN binds neutral O 44% and neutral B 90% more strongly than measured, and neutral Au 53% more weakly, though measurements average over sites. A weaker check of sites, mostly against images of nitride alloys, passed with 9 of 10: in eight cases in GaN, AlN and diamond (four from one experiment) r²SCAN puts the solute on the observed side of the core, as its size alone would, and in GaN it picks the dislocation that gathers more Al, but not the one that gathers more Mg. Binding energies in other hosts, and the charge levels, are unchecked. In 15 repeats, a cell with 1.8 times the atoms changed r²SCAN's binding by 0.025 eV (3%) on average, and by up to 0.08 eV (20%) for a charged dopant in GaAs. In 5, a longer line changed it by 0.016 eV (1%) on average. In 29 random cases, two searches from different seeds, one twice as wide and neither with exchanges of atoms, gave main values within 0.05 eV in 25. For a vacancy and an interstitial in SiC they differed by 0.6 and 0.7 eV (19 and 66%). In 6 cases the energy at some charge differed by over 0.1 eV, so the other charges and the levels are less sure. On 67 bindings in 14 semiconductors, r²SCAN in VASP differed by 0.024 eV (2%) on average, and at most by 0.18 eV (43%), for Cu in InP. That leaves out five in which VASP ended in another spin state, and those in which it gave no value. In 58 tests of r²SCAN, PBEsol and RPBE on small cells, these settings gave forces within 0.5% of those at 600 eV with the default cores.", "doubts": ["Some of these results are doubtful; see the notes after them."], "charge": {"at_the_core": 0, "in_the_perfect_crystal": 0}, "binding_energy_eV": {"r²SCAN": 1.89, "HSE06": 1.8, "dielectric-dependent r²SCAN hybrid": 1.93}, "agreement": "All find attraction. They span 0.13 eV, or 7% of their mean size.", "by_charge": {"+2": {"r²SCAN at the core": "not calculated", "r²SCAN in the perfect crystal": "leaves holes in a band"}, "+1": {"r²SCAN at the core": "leaves holes in a band", "r²SCAN in the perfect crystal": "not calculated"}, "0": {"r²SCAN at the core": "5 N at 2.26–2.29 Å, 0.0 μB", "r²SCAN in the perfect crystal": "4 N at 2.09–2.12 Å, 0.0 μB", "binding_eV": {"r²SCAN": 1.89, "HSE06": 1.8}}, "−1": {"r²SCAN at the core": "5 N at 2.18–2.38 Å, 1.0 μB, but not stable while the clean core is neutral, so the core itself may hold these carriers", "r²SCAN in the perfect crystal": "not calculated"}, "−2": {"r²SCAN at the core": "3 N + 1 Al at 2.25–2.58 Å, 0.0 μB, but not stable while the clean core is neutral, so the core itself may hold these carriers", "r²SCAN in the perfect crystal": "leaves electrons in a band"}}, "charge_levels": {"about": "Transitions between the charges that count, in eV above the perfect crystal's valence edge, so with no shallow, hydrogen-like ones. HSE06 has only the charges that r²SCAN makes stable, or nearly so, in or near its gap, at the core or in the crystal. The core's are given only within the window in which the clean core stays neutral, as judged by the clean array's bands and by opening a bond to trap two carriers, with like trials of one. Here it's narrowed by a deeper trap, which separate runs found by relaxing a guest's charged form without the guest.", "r²SCAN": {"crystal's_gap": 4.91, "in_the_perfect_crystal": "none found", "window": [0.56, 3.09], "at_the_core": "none found", "binding_eV_with_the_Fermi_level_at_the_window's_ends": [1.89, 1.89]}, "HSE06": {"crystal's_gap": 5.59, "in_the_perfect_crystal": "none found", "window": [0.63, 3.72], "at_the_core": "none found", "binding_eV_with_the_Fermi_level_at_the_window's_ends": [1.8, 1.8]}}, "by_place": {"about": "r²SCAN's binding at each unlike place that it relaxed, with the charge 0 there and in the perfect crystal.", "columns": ["x from the core's middle (Å)", "y", "the clean site's volume (% over the crystal's)", "nearest atoms", "binding (eV)"], "rows": [[0.0, 0.4, 8.5, "5 N at 2.26–2.29 Å", 1.89], [-1.8, 1.4, 12.4, "4 N at 2.13–2.44 Å", 1.5], [1.6, 1.4, 11.4, "4 N at 2.13–2.33 Å", 1.44], [13.2, -0.7, -1.1, "4 N at 2.09–2.11 Å", -0.12, "between the dislocations"], [0.0, -2.6, -8.9, "4 N at 2.03–2.08 Å", -0.95]]}, "structures_in_r²SCAN": {"about": "Of the main states. Atoms are given in Å from the guest, with z along the line, and at the core y normal to {1-100}. The crystal's nearest neighbours are 1.89 Å apart. A Löwdin charge depends on its basis, and suits only a comparison of the two places.", "clean_core": {"period_ang": 4.98, "in_4.98_ang_of_line": {"rings_of_3_4_5_or_7_atoms": {"4": 2}, "atoms_without_their_four_usual_neighbours": {"Al bonded to 5 N": 1, "N bonded to 5 Al": 1}}, "shortest_and_longest_bonds_ang": {"Al–N": [1.82, 2.23]}, "least_and_greatest_bond_angle_deg": [71, 149]}, "at_the_core": {"ang_from_the_core's_middle": 0.4, "side": "away from the extra half-plane (stretched)", "clean_site's_Voronoi_volume_percent_over_the_crystal's": 8.5, "clean_site's_neighbours": {"N": 5}, "electron's_potential_energy_at_the_clean_site_over_the_far_atoms'_eV": -1.18, "nearest_atoms": "5 N at 2.26–2.29 Å", "ang_off_its_site": 0.15, "host_atoms_that_moved_over_0.3_bonds": 0, "Lowdin_charge_e": 1.01, "moment_added_to_the_cell_muB": 0.0, "atoms": ["In 0.00 0.00 0.00", "N -1.31 -1.76 -0.55", "N 1.92 1.10 -0.50", "N 0.00 -0.05 2.29", "N -1.93 1.12 -0.49", "N 1.34 -1.77 -0.55", "Al 0.01 -2.85 0.08", "N 0.05 -0.10 -2.92", "Al 1.83 1.06 -2.39", "Al -1.24 -1.79 -2.38", "Al -1.89 1.11 -2.37", "Al 1.28 -1.80 -2.38", "Al 1.72 2.86 0.11", "Al -1.73 2.88 0.11", "Al 1.79 1.07 2.68"]}, "in_the_perfect_crystal": {"nearest_atoms": "4 N at 2.09–2.12 Å", "ang_off_its_site": 0.01, "host_atoms_that_moved_over_0.3_bonds": 0, "Lowdin_charge_e": 0.98, "moment_added_to_the_cell_muB": 0.0, "relaxation_volume_from_the_cell's_pressure_ang3": 8.9, "atoms": ["In 0.00 0.00 0.00", "N -1.72 -0.99 -0.65", "N 1.72 -0.99 -0.65", "N 0.00 1.99 -0.65", "N 0.00 0.00 2.12", "N 0.00 0.00 -3.04", "Al 1.59 -0.92 -2.52", "Al -1.59 -0.92 -2.52", "Al 0.00 1.83 -2.52", "Al -1.58 -0.91 2.55", "Al 1.58 -0.91 2.55", "Al 0.00 1.82 2.55", "Al 1.59 -2.73 0.01", "Al -1.59 -2.73 0.01", "Al -3.16 -0.01 0.01", "Al -1.57 2.74 0.01", "Al 3.16 -0.01 0.01", "Al 1.57 2.74 0.01"]}}, "notes_on_the_results": {"doubts": ["With the guest replaced by Al again, the dislocation relaxed up to 0.46 eV below the clean cell in r²SCAN. In every method such a fall is taken off the binding of each state whose core has changed in that way, which the main one's hasn't. A state that is only about halfway there is unsure by the whole fall, and a level includes any difference between its two charges' falls."]}, "run_times": ["r²SCAN relaxation of the host alone in the dipole's cell, with a search for lower electronic states, in our DFT code (680 atoms): 462 s on 16 vCPUs (AMD EPYC).", "a search of a defect's sites and shapes, with the learned potential PET-MAD, 2 runs (672 to 680 atoms): 249 to 286 s each on 16 vCPUs (AMD EPYC).", "r²SCAN relaxation of the defect in the dipole's cell, with a search for lower electronic states, in our DFT code, 13 runs (680 atoms): 408 to 1,894 s each on 16 vCPUs (AMD EPYC).", "relaxations with a learned potential, and not DFT, 8 runs (672 to 680 atoms): 7 to 39 s each on one shared H100.", "r²SCAN relaxation of the defect in the dipole's cell, with a search for lower electronic states, in our DFT code, 3 runs (680 atoms): 26 to 92 s each on one H100.", "r²SCAN relaxation of the host after the guest has left, in the dipole's cell, with a search for lower electronic states, in our DFT code, 6 runs (680 atoms): 550 to 2,333 s each on 16 vCPUs (AMD EPYC, Intel Xeon).", "HSE06 single point of the defect in the dipole's cell, with a search for lower electronic states, in our DFT code, 3 runs (680 atoms): 37 to 44 s each on one H200.", "HSE06 single point of the host alone in the dipole's cell, with a search for lower electronic states, in our DFT code (680 atoms): 38 s on one H200.", "HSE06 single point of the host after the guest has left, in the dipole's cell, with a search for lower electronic states, in our DFT code, 2 runs (680 atoms): 1,830 to 2,104 s each on 32 vCPUs (Intel Xeon).", "r²SCAN relaxation of carriers that the clean core traps, in the dipole's cell, with a search for lower electronic states, in our DFT code, 4 runs (680 atoms): 784 to 5,592 s each on 16 vCPUs (AMD EPYC, Intel Xeon).", "HSE06 single point of carriers that the clean core traps, in the dipole's cell, with a search for lower electronic states, in our DFT code (680 atoms): 1,411 s on 32 vCPUs (Intel Xeon).", "dielectric-dependent r²SCAN hybrid single point of the defect in the dipole's cell, with a search for lower electronic states, in our DFT code (680 atoms): 58 s on one H200.", "dielectric-dependent r²SCAN hybrid single point of the host alone in the dipole's cell, with a search for lower electronic states, in our DFT code (680 atoms): 60 s on one H200.", "r²SCAN relaxation of the host alone in the perfect supercell, with a search for lower electronic states, in our DFT code (672 atoms): 371 s on 16 vCPUs (AMD EPYC).", "r²SCAN relaxation of the defect in the perfect supercell, with a search for lower electronic states, in our DFT code, 3 runs (672 atoms): 385 to 1,728 s each on 16 vCPUs (AMD EPYC).", "HSE06 single point of the defect in the perfect supercell, with a search for lower electronic states, in our DFT code (672 atoms): 42 s on one H200.", "HSE06 single point of the host alone in the perfect supercell, with a search for lower electronic states, in our DFT code (672 atoms): 45 s on one H200.", "dielectric-dependent r²SCAN hybrid single point of the defect in the perfect supercell, with a search for lower electronic states, in our DFT code (672 atoms): 51 s on one H200.", "dielectric-dependent r²SCAN hybrid single point of the host alone in the perfect supercell, with a search for lower electronic states, in our DFT code (672 atoms): 54 s on one H200."]}